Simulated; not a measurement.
{"formula": "SrCaAuBi", "space_group": "F-43m", "property": "Mössbauer parameters", "of": {"nucleus": "197Au"}, "method": {"name": "r²SCAN+rVV10", "program": "dft", "known_error": "In our tests on ten salts, and no alloy, its splittings missed the measured ones by 0.4 mm/s on average, and by as much where they were small."}, "notes": ["The parameters are for atoms at rest. They are calculated with harder PAW data than usual. Velocities are for the γ ray of 77.3 keV.", "The line was fitted to shifts from −1.47 to +2.45 mm/s, so one outside that range may be further off.", "The values leave out spin–orbit coupling.", "The remaining notes are on the crystal's structure and ground state.", "The ground state's two gaps alone don't show whether spin–orbit coupling has inverted the bands.", "Without spin–orbit coupling, the gap in r²SCAN+rVV10 of a compound of Pb, Bi or Po can be far wider than the real one, as it is in PbTe and Bi₂Te₃.", "With spin–orbit coupling a gap in r²SCAN+rVV10 is usually too narrow, unless the bands are inverted, so it needn't be nearer the real one than the gap without."], "values": {"sites": {"Au": {"isomer_shift_mm_per_s": null, "quadrupole_splitting_mm_per_s": 0}}}, "structure": {"cell": {"a": 7.726}, "sites": [["Sr", "4a", 0, 0, 0], ["Ca", "4b", 0.5, 0.5, 0.5], ["Au", "4c", 0.25, 0.25, 0.25], ["Bi", "4d", 0.75, 0.75, 0.75]], "relaxed_in": "r²SCAN+rVV10", "starting_structure": "a calculated one from the Alexandria database"}, "ground_state": {"method": "r²SCAN+rVV10", "program": "dft", "energy_above_hull_meV_per_atom": 54, "magnetic_order": "none"}, "notes_on_the_results": {"notes": ["At Au the isomer shift comes out as +7.40 mm/s.", "By Löwdin's projections, Au's d orbitals hold 9.76 electrons. These counts move charge from anions to cations, so they compare only between sites with like neighbours, and to about 0.03 electron.", "The isomer shift is against a source in Pt, from the density at the nucleus by a straight line that is fitted to the measured shifts of 12 sites. It misses those by nearly a fifth of their range, so the shift isn't given as a value."]}, "run_times": {"this_property": ["r²SCAN+rVV10 single point with electric field gradients (4 atoms, 7×7×7 k-mesh, 800 eV cutoff): 20 s on 4 vCPUs (AMD EPYC).", "r²SCAN+rVV10 single point (4 atoms, 7×7×7 k-mesh): 8 s on 4 vCPUs (AMD EPYC).", "Together these used 1.9 vCPU-minutes."]}}